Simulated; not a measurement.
{"formula": "Zn3BeTe4", "space_group": "I-42m", "property": "point defect", "of": {"defect": "Zn vacancy", "site": ["Zn", "2a", 0, 0, 0]}, "method": {"name": "HSE06 supercell at one k-point, with the atoms held where r²SCAN+rVV10 left them after a search in PBEsol, and corrected for its size", "program": "VASP 6.6.1, with our DFT code for the band gap and the permittivities, and pydefect 0.10.1 for the correction"}, "notes": ["Charges from +4 to −2 were calculated, in a supercell of 48 atoms whose images lie 11.2 Å apart. There, at one mean-value k-point, away from Γ, VASP relaxed 29 defect structures with PBEsol, and then, with r²SCAN+rVV10, the best at each charge that the defect held. A relaxation stops, often at its first step in the second functional, once it is predicted to gain under 4 meV more in the first or 8 meV in the second, and that gain is counted. One that runs out of steps may have up to 50 meV left. The size correction (after Kumagai and Oba) uses a static permittivity of 9.8 to 9.9 by axis. Of two sites it is on the one that is lowest at a charge of −2, by 0.05 eV in PBEsol. Its other charges were started only there, and on another site its levels may differ.", "At a charge of 0 or above, the vacancy's holes can bond the anions around it in many ways. So further starting structures brought those anions together, or moved one towards the empty site. The most promising new structures, if any, were also relaxed in r²SCAN+rVV10, and count where it finds them clearly lower. A still lower one isn't ruled out.", "The remaining notes are on the crystal's structure and ground state.", "The gap in r²SCAN+rVV10 is typically 20 to 30% too narrow, by our tests.", "With spin–orbit coupling a gap in r²SCAN+rVV10 is usually too narrow, so it needn't be nearer the real one than the gap without."], "caution": "Some of these results are doubtful; see the notes after them.", "values": {"host_band_gap_eV": 2.78, "stable_charges": [0, -1, -2], "transition_levels": [{"charges": "0/-1", "above_valence_band_eV": null, "below_conduction_band_eV": null}, {"charges": "-1/-2", "above_valence_band_eV": null, "below_conduction_band_eV": null}]}, "structure": {"cell": {"a": 5.972, "c": 11.918}, "sites": [["Zn", "2a", 0, 0, 0], ["Zn", "4d", 0, 0.5, 0.25], ["Be", "2b", 0, 0, 0.5], ["Te", "8i", 0.2368, 0.2368, 0.3802]], "relaxed_in": "r²SCAN+rVV10", "starting_structure": "a calculated one from the Alexandria database"}, "ground_state": {"method": "r²SCAN+rVV10", "program": "our DFT code", "energy_above_hull_meV_per_atom": 6, "magnetic_order": "none"}, "notes_on_the_results": {"notes": ["VASP then ran HSE06 on four of the defect's structures and on the perfect cell, with the atoms held. Those are the states that were stable in r²SCAN or might become so, and the hybrid hasn't tested any other charge. The valence-band top is the perfect cell's highest level, moved by r²SCAN's step from its k-point to the true top, and the gap of 2.8 eV is HSE06's by our DFT code. These values leave out spin–orbit coupling, which narrows the ground state's gap by 0.27 eV.", "A carrier is widely spread in the hybrid. In so small a cell its exchange with itself and the size correction then make its level too deep, so that isn't settled. In our tests such acceptors came out 0.15 to 0.35 eV deeper than measured.", "As the Fermi level rises through the gap, the defect's charge goes from 0 to −1, then −2. (0/−1) isn't settled, and came out 0.28 eV above the valence-band top and 2.50 eV below the conduction-band bottom. (−1/−2) isn't settled, and came out 0.64 eV above the valence-band top and 2.14 eV below the conduction-band bottom. No positive state was found to be stable in the gap (though the crossing (+2/0) lies only 0.09 eV inside the valence band).", "Counting from the valence-band top, the study from r²SCAN+rVV10's energies, in the same gap, has (0/−1) at 0.18 eV; (−1/−2) at 0.51 eV.", "At a charge of −2, its 4 nearest Te (at first 2.64 Å away) move about 0.15 Å inwards. At a charge of −1, with one unpaired electron, its 4 nearest Te (at first 2.64 Å away) move about 0.15 Å inwards. At a charge of 0, its 4 nearest Te (at first 2.64 Å away) move about 0.15 Å inwards.", "At a charge of 0 and −1 a carrier has a wide orbital, which in so small a cell gains up to 0.10 eV too much by exchange with itself, so it may be bound that much less.", "In r²SCAN another spin lay about as low at a charge of 0. The hybrid wasn't run with that spin, so such a charge may be more stable than it seems here.", "HSE06 often makes so wide a gap too narrow, by a few tenths of an eV or, in the widest, by over 2 eV, so levels may lie further from one edge or both than is given, and one just inside the true gap may be missed."], "on_the_method": {"known_error": "This sort of defect wasn't checked systematically, but donors' levels deeper than 0.1 eV were 0.3 eV from measured ones on average, and anion vacancies' 0.5 eV."}}, "run_times": {"this_property": ["Our DFT code, r²SCAN single point, 2 runs (8 atoms): 8 s (200 k-points) and 13 s (75 k-points) on 4 vCPUs.", "Our DFT code, r²SCAN single point with band energies, 2 runs (8 atoms, 75 k-points): 8 s (bands at 25 k-points) and 21 s (bands at 49 k-points) on 4 vCPUs.", "Our DFT code, HSE06 single point with band energies (8 atoms, 75 k-points, bands at 4 k-points): 79 s on 16 vCPUs (AMD EPYC).", "Our DFT code, r²SCAN single point with band energies (8 atoms, 5×5×5 k-mesh, bands at 4 k-points): 10 s on 4 vCPUs (AMD EPYC).", "Our DFT code, r²SCAN DFPT Γ-point phonons, permittivity and Born charges with their ground state (8 atoms, 75 k-points, 7×7×7 k-mesh for the density and further k-points of its own for the field's response): 51 s on 16 vCPUs (AMD EPYC).", "pydefect, finite-size charge corrections, 31 runs: 2 s each on 4 vCPUs, summing to 62 s.", "Its runs, timed or not, include those on the perfect crystal, and the semilocal search for the defect's structures."]}}